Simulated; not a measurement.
{"step": "SiHCl3* → SiCl3* + H*", "covered_by": "Cl*, 12 in the cell, or 7.6 a nm²", "face": "IrSi(011)", "about": "Part of a network of reactions for the thermal atomic layer deposition of IrSi on itself. The slab was cut from the crystal at rev-vdW-DF2's lattice (a = 5.556, b = 3.295, c = 6.265 Å), and is 7.4 Å thick, with its lowest 50% of atoms held and Si outermost. In rev-vdW-DF2 it had the lowest surface energy, by only 1 to 3%, of 38 endings of 9 low-index faces that aren't polar, each in its smallest cell, at chemical potentials midway between those of the film's equilibria with its two neighbouring solids. In rev-vdW-DF2's tests of this slab with Cl, CO and an adatom, a finer k-mesh than the energies' moved an energy of adsorption by up to 0.03 eV (1.6%), and more held layers by 0.07 eV (4.1%), where the percentages are of those energies' mean size.", "method": "Plane-wave PAW DFT in our DFT code. rev-vdW-DF2 made the structures and vibrations, from starts that learned potentials proposed, and r²SCAN+rVV10, optB88-vdW and RPBE are single points on those structures. optB88-vdW is close kin to rev-vdW-DF2, so their agreement shows little. RPBE has no dispersion, so it binds large fragments too weakly, to the slab and to each other. A star marks what is adsorbed. Energies are electronic, with no zero-point energy unless they say so. PET-MAD ran with D3 dispersion. The slab is Ir48Si48, with its lowest 48 atoms held, in a cell of 1.57 nm² by 25 Å, with a dipole correction. Its k-mesh is 2×2 shifted for structures and 2×2 shifted for energies, which are extrapolated from a Gaussian smearing of 0.2 eV. Each energy had a search for lower electronic states. rev-vdW-DF2's also tested for a magnet, and the other methods have spin only where it found one. In a bond or a structure the slab's atoms are marked (s) and the layer's (l), and z is from the slab's highest atom under the layer alone. Atoms count as bonded within 1.22 times the sum of their covalent radii plus 0.1 Å, and hollows of different stacking aren't told apart. Wavenumbers are with the slab held still, so by the reduced mass the stretch of a bond to one of its atoms is too low, by up to about half where that atom is much the lighter. The layer is held still too, so the stretch of a heavy atom's bond to one of its light atoms can be several times too low. The layer's copies are spectators, and whatever the equation names is added to them. Every structure has that same count, which stay whole on the slab but are arranged anew, and its energy is taken against the layer alone, as its own search arranged it, which needn't be the lowest way. What is added can squeeze the spectators into the rest of a small cell, which can cost more than on a wide face at this coverage. Only a metal atom that is added, bare or in a complex, may bond to spectators, and not if one of its ligands is their like. Any other bond to one counts as another species, and so as another step. Whether such a layer would form, or last at a process's temperature, isn't tested here. Each reactant and product is at its lowest found, in a cell of its own with the whole layer. But SiHCl3* was sought by landing the free molecule, so a lower form may lie behind a barrier. A path may pass through such a form, and the values still count from the given one.", "the_layer_alone_in_rev-vdW-DF2": {"copies_by_their_bonds": {"Cl to 1 Si": 8, "Cl to 2 Ir": 4}}, "search": "The learned potential PET-MAD began 18 scans and 40 guesses with the bonds half made, tried tops in 96 further arrangements of the spectators, and refined the lowest. DFT tried 2 of its lowest paths, and a lower one may exist. Moves between sites, of the spectators too, are taken to be faster than the step.", "known_errors": ["Against 15 barriers of small molecules on Ru, Rh, Ir and NiAl, derived from measurements (three are those of functionals that match molecular beams, one of them RPBE), the mean absolute error was 0.41 eV (46% of the mean size) in rev-vdW-DF2, 0.50 (55%) in r²SCAN+rVV10, 0.35 (39%) in optB88-vdW and 0.16 (18%) in RPBE. On average rev-vdW-DF2 put the 7 from the gas 0.56 eV (77%) too low, the 5 splittings on the surface 0.29 eV (31%) too low and the 3 recombinations 0.28 eV (22%) too high. In rev-vdW-DF2, 29 differences between them of over 0.2 eV (0.87 on average) were 58% off, and 86% had the right sign. So rev-vdW-DF2 missed our pass mark (0.2 eV and 25%, with differences under 50% off and 85% right in sign). RPBE met it. Trends between faces are barely tested. No measured case had a halogen, a precursor or a large ligand, or was on Mo or a silicide.", "That check is of clean faces. Among spectators only two values were checked, water's binding among O on Ru and CO's barrier to burning among O on Rh (with 0.44 of a layer, against the measured 0.5), and the mean absolute error was 0.18 eV (20% of the mean size) in rev-vdW-DF2, 0.33 (37%) in r²SCAN+rVV10, 0.18 (21%) in optB88-vdW and 0.27 (30%) in RPBE. These are too few for a pass.", "A lower arrangement may exist. A fragment that is no step's reactant has seldom had such a start.", "Of 161 random states and tops on covered faces, a search twice as long from another seed found one lower by over 0.1 eV for 29 (18%), by 1.12 eV at most, and only a higher one for 25. It found one for 1 of the 2 that had none.", "In 14 random cases with no spin in the narrower cells, VASP's r²SCAN+rVV10 gave the saddles' heights over their two ends within 0.008 eV of this program's on average (1.0% of their mean size), and 0.04 eV at worst."], "outcome": "The top is a saddle that was converged on DFT's forces, with a negative curvature along its mode. DFT relaxations from its two sides gave the structures before and after it. Those could stop at 0.05 eV/Å, so either may be a shelf and no true minimum.", "top_above_the_reactants_eV": {"covered": {"rev-vdW-DF2": 1.19, "r²SCAN+rVV10": 1.08, "optB88-vdW": 1.44, "RPBE": 2.78, "range": "1.70 eV, 105% of their mean size (0.36 eV without RPBE)"}, "clean": {"rev-vdW-DF2": 0.04, "r²SCAN+rVV10": 0.02, "optB88-vdW": 0.09, "RPBE": 0.15}}, "top_above_the_free_molecule_eV": {"covered": {"rev-vdW-DF2": 0.87, "r²SCAN+rVV10": 0.76, "optB88-vdW": 0.99, "RPBE": 2.97, "range": "2.21 eV, 158% of their mean size (0.23 eV without RPBE)", "signs": "agree"}, "clean": {"rev-vdW-DF2": -0.43, "r²SCAN+rVV10": -0.52, "optB88-vdW": -0.46, "RPBE": 0.4}}, "rise_of_the_top_from_the_clean_face_eV": {"rev-vdW-DF2": 1.3, "r²SCAN+rVV10": 1.29, "optB88-vdW": 1.44, "RPBE": 2.57, "range": "1.28 eV, 78% of their mean size (0.15 eV without RPBE)", "signs": "agree"}, "rates": {"about": "By transition-state theory, at kT/h over the highest in free energy of the top and the two sides, with no tunnelling, diffusion or count of equivalent paths. Where two fragments meet, a constant is per site, and is to be multiplied by both coverages. The adsorbate's atoms vibrate harmonically on a rigid slab, with imaginary modes and those under 50 cm⁻¹ raised to that, which understates the entropy of what is loosely bound. They leave out the layer's own vibrations and the entropy of its arrangements. The products apart have no energy here, so no rise to them is counted.", "°C": [200, 300, 400], "forward": {"rev-vdW-DF2_zero_point_change_to_the_top_eV": -0.05, "rev-vdW-DF2_prefactor_over_the_top_at_300_°C_per_s": "1.2e+11", "log10_rate_constant_per_s": {"rev-vdW-DF2": [-1.0, 1.1, 2.6], "r²SCAN+rVV10": [0.1, 2.0, 3.4], "optB88-vdW": [-3.7, -1.1, 0.7], "RPBE": [-18.0, -12.9, -9.4], "range": [18.1, 14.9, 12.8], "range_without_RPBE": [3.8, 3.1, 2.7]}}, "from_the_gas": {"about": "Of an ideal gas that is trapped at every collision, and then either leaves or takes this step, on 15 sites a nm². It assumes a free way to where the path begins, which may be a ready hole in the layer, so the real chance may be orders of magnitude lower.", "collisions_per_site_and_s_at_10_Pa": [6900.0, 6300.0, 5800.0], "log10_chance_per_collision_if_the_way_in_is_free": {"rev-vdW-DF2": [-14.2, -12.5, -11.2], "r²SCAN+rVV10": [-13.1, -11.5, -10.4], "optB88-vdW": [-15.5, -13.5, -12.1], "RPBE": [-36.6, -30.9, -26.9], "range": [23.5, 19.4, 16.5], "range_without_RPBE": [2.4, 2.0, 1.7]}}}, "in_rev-vdW-DF2": {"apart": {"SiHCl3*": "it lies clear of the slab"}, "along_the_path": {"before": {"eV_against_the_top_on_the_structures_mesh": -0.33, "parting_Si2–H3_Å": 1.48, "bonded": "Cl to 1 Si"}, "top": {"eV_against_the_top_on_the_structures_mesh": 0.0, "parting_Si2–H3_Å": 1.63, "bonded": "Cl to 1 Si; Si to 1 Ir; H to 1 Ir"}, "after": {"eV_against_the_top_on_the_structures_mesh": -0.84, "parting_Si2–H3_Å": 2.79, "bonded": "Cl to 1 Si; Si to 1 Ir and 1 Si; H to 1 Ir"}}, "at_the_top": {"bonds_to_the_slab_Å": {"Cl1–Si(s)": [2.46], "Si2–Ir(s)": [2.88], "H3–Ir(s)": [1.79]}, "own_bonds_Å": {"Cl1–Si2": 2.15, "Si2–H3": 1.63, "Si2–Cl4": 2.04, "Si2–Cl5": 2.04}, "bader_charge_e": 0.03, "bader_charges_e": {"Cl1": -0.68, "Si2": 2.54, "H3": -0.43, "Cl4": -0.7, "Cl5": -0.69}, "work_function_eV": {"the_layer_alone": 5.96, "with_it": 5.67}, "wavenumbers_cm-1": "108i 58 70 91 128 136 173 186 215 381 450 492 565 1123 1394", "to_the_nearest_spectators_Å": ["Cl1–Cl(l) 3.11", "Cl4–Cl(l) 3.17", "Cl4–Cl(l) 3.24"], "structure_Å": "Cl1 0.00 0.00 2.26; Si2 1.98 -0.78 2.01; H3 3.02 -0.33 0.83; Cl4 1.66 -2.80 2.12; Cl5 2.97 -0.24 3.70; Si(s) -0.09 -0.02 -0.20; Ir(s) 2.24 0.30 -0.65; Cl(l) -1.08 2.68 1.13; Cl(l) 4.82 -2.96 2.00; Cl(l) -1.54 -3.31 2.04"}}, "notes": ["In RPBE the reactant lies above the free molecule at this structure, so barriers and rates from that state mean little there."], "run_times": ["a search for a fragment's layers with the learned potential PET-MAD (120 atoms): 4,595 s on 16 vCPUs (AMD EPYC).", "anneals by molecular dynamics, and relaxations with a learned potential, and not DFT (108 atoms): 112 s on one shared H100.", "relaxations with a learned potential, and not DFT (108 atoms): 1 s on one shared H100.", "rev-vdW-DF2 relaxation of a slab in our DFT code, 5 runs (108 atoms): 113 to 471 s each on 16 vCPUs (AMD EPYC, Intel Xeon).", "rev-vdW-DF2 single point on a slab in our DFT code, with a search for lower electronic states, 4 runs (108 to 113 atoms): 77 to 425 s each on 16 vCPUs (AMD EPYC, Intel Xeon).", "a search for a fragment's poses with the learned potential PET-MAD (101 atoms): 462 s on 16 vCPUs (AMD EPYC).", "a search for a step's saddles with the learned potential PET-MAD, 2 runs (101 to 113 atoms): 835 to 2,811 s each on 16 vCPUs (AMD EPYC, Intel Xeon).", "a search for a fragment's poses among spectators with the learned potential PET-MAD (113 atoms): 261 s on 16 vCPUs (Intel Xeon).", "rev-vdW-DF2 search for a saddle and its ends in our DFT code, with the learned potential PET-MAD choosing the steps (113 atoms): 889 s on 16 vCPUs (AMD EPYC).", "r²SCAN+rVV10 single point on a slab in our DFT code, with a search for lower electronic states, 2 runs (108 to 113 atoms): 149 to 238 s each on 16 vCPUs (AMD EPYC, Intel Xeon).", "optB88-vdW single point on a slab in our DFT code, with a search for lower electronic states, 2 runs (108 to 113 atoms): 78 to 85 s each on 16 vCPUs (Intel Xeon).", "RPBE single point on a slab in our DFT code, with a search for lower electronic states, 2 runs (108 to 113 atoms): 28 to 38 s each on 16 vCPUs (AMD EPYC).", "rev-vdW-DF2 force constants of an adsorbate by finite differences in our DFT code (113 atoms): 788 s on 16 vCPUs (AMD EPYC)."]}